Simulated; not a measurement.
{"formula": "CsMn(CO3)2", "space_group": "P-1", "property": "band gap", "method": {"name": "HSE06, without phonons or spin–orbit coupling", "program": "dft", "known_error": "In our tests on 44 magnetic insulators of 3d metals, HSE06 missed the measured gap, mostly an edge of absorption, by 0.7 eV on average, and was usually too wide."}, "notes": ["Whether the gap is direct is judged in the zone of the magnetic cell, which is twice as large as the crystal's primitive cell and folds its bands.", "Excitations within a partly filled d shell can absorb light far below this gap.", "The remaining notes are on the crystal's structure and ground state.", "r²SCAN+U can choose the wrong magnetic order, or give one to a crystal that really has none."], "values": {"band_gap_eV": 2.96, "gap_type": "indirect", "least_direct_gap_eV": 3.03, "sizes_of_the_largest_moments_within_atomic_spheres_μB": {"Mn": 3.39}}, "structure": {"cell": {"a": 4.717, "b": 4.93, "c": 7.355, "alpha": 92.45, "beta": 106.38, "gamma": 118.21}, "sites": [["Cs", "1a", 0, 0, 0], ["Mn", "1g", 0, 0.5, 0.5], ["C", "2i", 0.4414, 0.2382, 0.6627], ["O", "2i", 0.201, 0.2956, 0.6679], ["O", "2i", 0.2767, 0.5287, 0.3429], ["O", "2i", 0.407, 0.9728, 0.6816]], "relaxed_in": "r²SCAN+U (U = 1.7 eV on Mn)", "starting_structure": "a guess, made by putting other elements into another crystal's structure, and relaxing or resizing it with learned potentials"}, "ground_state": {"method": "r²SCAN+U", "program": "dft", "energy_above_hull_meV_per_atom": 0, "band_gap_eV": 1.52, "magnetic_order": "antiferromagnetic"}, "run_times": {"this_property": ["HSE06 single point with band energies (20 atoms, 30 k-points, bands at 7 k-points, spin-polarised): 33 s on 16 vCPUs (AMD EPYC)."]}}